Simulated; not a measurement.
{"material": "amorphous SiO₂/largely crystalline HfO₂ with an oxide layer of 75% Sc and 25% Mo", "family": "dipole layers between amorphous silica and largely crystalline hafnia", "design": {"dopant": "Sc", "codopant": "Mo", "share": 25}, "added_cations_1e14_per_cm2": {"Mo": 1.81, "Sc": 5.44}, "method": "Learned potentials made this structure. NEP89 quenched the two films, and PET-MAD relaxed them, and then, with every mass set to 25 u, melted the middle of the stack at 5000 K, held it at 3200 K for 4.5 ps, cooled it to 1400 K in 9 ps and then to 100 K, and relaxed it. r²SCAN at 500 eV (PAW, Γ point, dipole correction) then relaxed it for up to 12 steps, towards 0.12 eV/Å. Atoms tagged 0 stayed where the potentials put them, and those tagged 2 moved as one body. The undoped stacks' and crystalline oxides' values were calculated beforehand in the DFT code, with the same PAW files. A threshold shift is the vacuum step of a blank, which is the same stack with a layer of HfO₂, less this stack's.", "check_against_measurements": "This method missed its check: for six elements, differences between mean shifts were 0.32 V off, where 0.25 was allowed and predicting no change gives 0.44. That supports a large change's direction, and not its size. The other quantities are unchecked. No measured shift was compared for Mo. Measured with Sc alone, in other stacks: −0.05 V for a whole film of its oxide, with fixed charge taken out (Adachi et al., ECS Transactions 11(4), 157, 2007).", "limits": "There is no silicon channel, gate metal or fixed charge, and the layer was put at the interface by hand. The potentials have no explicit long-range electrostatics. PET-MAD's energies favour large dipoles more than r²SCAN's do, so it probably exaggerates differences between layers. The slab's free faces can set its gap. The melt's height is fixed by an assumed volume for each oxide, which the added thickness mostly repeats.", "note": "This is one small glass. Its step scatters from glass to glass by 0.6 to 1.2 V, depending on the layer, so only the mean of many is a prediction. A state's shares are as the DFT code divides it among the atoms, and another division would give other shares.", "zero_of_the_shifts": "The blank only adds HfO₂ to HfO₂, which should shift nothing, yet its vacuum step lies 0.26 ± 0.05 V from that of the stack with no layer, for an unknown cause. So the zero of these shifts is unsure by about that much, and those from the blank were mostly more negative than the measured ones. This layer's mean shift is negative from the blank and positive from the stack with no layer, so the calculation doesn't show which way it moves a threshold.", "threshold_shift_of_all_cells_V": {"mean": -0.052, "standard_error": 0.078, "cells": 125, "mean_from_the_stack_with_no_layer": 0.204}, "r2SCAN": {"vacuum_step_hafnia_less_silica_eV": -1.124, "slab_gap_eV": 2.78, "highest_filled_state_shares": {"O": 0.95, "Si": 0.0, "Hf": 0.04, "Sc": 0.0, "Mo": 0.0}, "lowest_empty_state_shares": {"O": 0.36, "Si": 0.0, "Hf": 0.02, "Sc": 0.08, "Mo": 0.55}, "threshold_shift_V": -0.667, "largest_force_left_eV_per_angstrom": 0.091, "dopants": {"Mo": {"effective_coordination_number": 4.0, "oxygen_bond_angstrom": 1.791, "share_of_its_oxygens_on_Si": 0.22, "share_of_its_oxygens_on_Hf": 0.22}, "Sc": {"effective_coordination_number": 4.57, "oxygen_bond_angstrom": 2.057, "share_of_its_oxygens_on_Si": 0.52, "share_of_its_oxygens_on_Hf": 0.39}}, "Si_O_Si_bridges": 42, "oxygens_on_one_Si": 13, "O_O_bonds": 0}, "structure_from_the_learned_potentials": {"cell_angstrom": [10.5, 10.5, 29.0], "elements": "O O Si O Si O Si O O O O Si O Si O O Si O O O O O O Si O O O O Si O O O Si Si Si O O Si O O Si O Si O O Si Si O O Si O Si Si O Si Si O O O O O O O O O O O Si O O Si Si Hf O O Hf O Hf Hf O O O O O O Hf O Hf O O O O O Hf Hf O Hf Hf O O Hf Hf O O Hf Hf Hf O O Hf O Hf O O O O O O Hf Hf O O O Hf O Hf O O O O O O O O O O O O Hf O O O Hf Hf O O O O Sc O Mo O O O O Sc O O O O O Sc Mo O Sc Sc Sc", "tags": "11100011000100101010111111001111011110100100110001010000101110011011010122222211221222221121222212211121121121211122221212121121112111112112112111111111111111111111111", "positions_angstrom": [[5.255, 2.5, 8.895], [3.106, 5.436, 10.028], [9.583, 6.808, 9.96], [10.055, 2.446, 8.863], [4.059, 4.326, 5.913], [10.076, 6.903, 7.705], [4.502, 5.33, 10.894], [8.379, 1.563, 12.385], [9.13, 8.247, 5.826], [6.52, 6.773, 7.668], [8.006, 0.011, 5.758], [5.452, 8.078, 11.468], [5.602, 4.932, 5.847], [1.937, 6.441, 5.605], [0.682, 7.407, 9.648], [5.473, 0.71, 6.496], [6.082, 2.993, 12.028], [7.048, 4.171, 7.9], [1.1, 8.838, 19.928], [9.766, 10.467, 7.611], [8.9, 0.415, 10.071], [4.617, 6.71, 11.72], [0.917, 5.845, 13.342], [3.809, 1.795, 9.174], [5.569, 5.12, 9.689], [8.737, 7.99, 14.229], [3.003, 5.303, 5.067], [2.064, 6.485, 7.23], [9.324, 0.474, 11.626], [5.492, 1.492, 12.013], [1.112, 4.484, 8.535], [4.82, 4.079, 11.917], [3.913, 1.186, 6.34], [7.762, 8.888, 13.21], [6.28, 3.717, 9.258], [5.682, 8.152, 9.863], [9.674, 6.872, 11.573], [9.46, 9.825, 6.121], [6.996, 3.248, 10.661], [7.665, 1.368, 7.953], [1.809, 9.397, 5.863], [8.256, 7.644, 9.448], [6.841, 5.403, 6.845], [6.835, 9.361, 7.872], [0.391, 0.714, 11.785], [10.402, 3.939, 9.451], [6.793, 7.977, 8.727], [0.389, 10.054, 5.337], [3.007, 0.001, 5.63], [6.37, 6.488, 16.569], [3.948, 2.685, 5.621], [2.705, 4.414, 8.808], [1.074, 7.456, 8.066], [0.328, 6.162, 5.3], [9.141, 1.09, 8.627], [9.542, 6.713, 6.178], [7.963, 6.056, 16.702], [3.537, 4.511, 7.394], [2.858, 3.008, 9.609], [6.577, 7.872, 15.819], [9.368, 5.188, 9.561], [3.166, 1.264, 7.785], [1.465, 8.93, 7.425], [0.409, 3.787, 11.031], [4.687, 9.392, 11.966], [2.218, 7.992, 5.101], [0.359, 7.449, 15.793], [8.474, 2.382, 13.821], [8.254, 5.712, 6.065], [3.807, 0.626, 10.26], [6.946, 0.243, 7.002], [4.252, 0.456, 11.831], [9.806, 8.793, 23.496], [2.802, 2.296, 21.927], [8.051, 4.7, 23.922], [8.054, 0.885, 22.407], [9.8, 2.298, 21.924], [4.553, 0.885, 22.41], [4.348, 4.569, 17.813], [8.108, 1.105, 20.269], [2.802, 7.543, 21.91], [1.054, 9.937, 23.928], [6.429, 1.159, 18.303], [8.057, 9.942, 23.928], [9.804, 5.016, 22.108], [6.304, 8.794, 23.5], [6.302, 10.27, 22.118], [1.055, 6.131, 22.39], [4.572, 3.649, 19.608], [8.227, 10.02, 16.475], [4.55, 9.941, 23.933], [0.976, 1.097, 20.217], [9.809, 7.544, 21.908], [2.804, 3.549, 23.508], [6.303, 3.552, 23.503], [8.051, 2.256, 23.879], [2.795, 2.404, 19.772], [9.802, 3.55, 23.506], [9.805, 10.27, 22.112], [3.107, 7.928, 15.246], [4.677, 0.008, 18.378], [8.266, 5.019, 18.547], [4.555, 2.254, 23.884], [1.052, 3.619, 20.175], [6.148, 7.724, 19.774], [1.054, 0.884, 22.406], [9.82, 2.46, 19.831], [1.09, 6.329, 20.276], [1.054, 7.495, 23.866], [9.831, 7.722, 19.808], [1.054, 4.694, 23.924], [1.082, 4.985, 18.707], [2.492, 3.614, 18.099], [2.184, 8.743, 17.637], [6.304, 5.017, 22.102], [8.056, 7.501, 23.861], [6.299, 2.296, 21.923], [2.805, 5.014, 22.11], [2.829, 7.554, 19.708], [8.054, 6.134, 22.388], [2.818, 6.095, 18.252], [4.555, 4.698, 23.924], [7.96, 6.338, 20.096], [2.803, 8.792, 23.498], [4.555, 10.349, 16.449], [8.035, 10.25, 18.695], [1.049, 2.251, 23.88], [4.538, 6.499, 20.342], [0.864, 10.459, 16.319], [9.883, 3.812, 18.206], [6.306, 7.547, 21.909], [9.696, 8.958, 18.155], [8.09, 3.618, 20.055], [2.77, 0.839, 18.453], [1.514, 3.123, 13.523], [5.823, 6.482, 18.12], [4.557, 7.5, 23.861], [1.122, 9.261, 14.002], [6.332, 2.57, 19.748], [2.804, 10.268, 22.114], [9.946, 1.526, 14.3], [4.611, 1.217, 20.238], [4.554, 6.133, 22.389], [1.013, 10.294, 18.49], [6.632, 3.9, 17.932], [9.012, 9.49, 12.296], [8.046, 8.825, 20.11], [6.907, 10.012, 13.924], [10.428, 7.763, 13.123], [3.121, 0.77, 12.894], [1.694, 8.649, 15.806], [4.334, 8.911, 19.62], [5.446, 5.354, 15.915], [9.764, 1.083, 18.233], [6.871, 3.201, 13.467], [6.232, 3.437, 15.768], [9.327, 3.866, 13.519], [6.378, 9.139, 18.237], [9.964, 6.332, 18.329], [4.582, 3.044, 16.563], [7.945, 2.258, 15.424], [8.88, 7.938, 16.324], [0.44, 4.244, 12.809], [6.852, 7.94, 12.272], [9.524, 1.005, 16.145], [6.262, 9.814, 15.766], [1.287, 0.779, 13.484]]}, "structure_after_r2SCAN": {"cell_angstrom": [10.5, 10.5, 29.0], "elements": "O O Si O Si O Si O O O O Si O Si O O Si O O O O O O Si O O O O Si O O O Si Si Si O O Si O O Si O Si O O Si Si O O Si O Si Si O Si Si O O O O O O O O O O O Si O O Si Si Hf O O Hf O Hf Hf O O O O O O Hf O Hf O O O O O Hf Hf O Hf Hf O O Hf Hf O O Hf Hf Hf O O Hf O Hf O O O O O O Hf Hf O O O Hf O Hf O O O O O O O O O O O O Hf O O O Hf Hf O O O O Sc O Mo O O O O Sc O O O O O Sc Mo O Sc Sc Sc", "tags": "11100011000100101010111111001111011110100100110001010000101110011011010122222211221222221121222212211121121121211122221212121121112111112112112111111111111111111111111", "positions_angstrom": [[5.24, 2.495, 8.897], [3.092, 5.432, 10.01], [9.566, 6.78, 9.919], [10.055, 2.446, 8.863], [4.059, 4.326, 5.913], [10.076, 6.903, 7.705], [4.487, 5.308, 10.872], [8.414, 1.539, 12.319], [9.13, 8.247, 5.826], [6.52, 6.773, 7.668], [8.006, 0.011, 5.758], [5.423, 8.047, 11.42], [5.602, 4.932, 5.847], [1.937, 6.441, 5.605], [0.671, 7.395, 9.645], [5.473, 0.71, 6.496], [6.084, 2.96, 11.961], [7.048, 4.171, 7.9], [0.914, 8.514, 19.699], [9.766, 10.467, 7.611], [8.914, 0.381, 10.046], [4.599, 6.681, 11.706], [0.97, 5.79, 13.253], [3.794, 1.794, 9.177], [5.557, 5.116, 9.671], [8.694, 7.88, 14.095], [3.003, 5.303, 5.067], [2.064, 6.485, 7.23], [9.363, 0.435, 11.591], [5.524, 1.452, 11.947], [1.106, 4.477, 8.499], [4.808, 4.03, 11.86], [3.913, 1.186, 6.34], [7.758, 8.824, 13.1], [6.267, 3.714, 9.24], [5.634, 8.132, 9.816], [9.646, 6.772, 11.531], [9.46, 9.825, 6.121], [7.014, 3.242, 10.619], [7.665, 1.368, 7.953], [1.809, 9.397, 5.863], [8.248, 7.649, 9.442], [6.841, 5.403, 6.845], [6.835, 9.361, 7.872], [0.427, 0.682, 11.752], [10.392, 3.942, 9.414], [6.793, 7.977, 8.727], [0.389, 10.054, 5.337], [3.007, 0.001, 5.63], [6.181, 6.211, 16.26], [3.948, 2.685, 5.621], [2.692, 4.409, 8.794], [1.074, 7.456, 8.066], [0.328, 6.162, 5.3], [9.141, 1.09, 8.627], [9.542, 6.713, 6.178], [7.769, 5.763, 16.419], [3.537, 4.511, 7.394], [2.838, 3.006, 9.601], [6.399, 7.588, 15.503], [9.343, 5.172, 9.484], [3.166, 1.264, 7.785], [1.465, 8.93, 7.425], [0.387, 3.792, 10.992], [4.672, 9.362, 11.935], [2.218, 7.992, 5.101], [0.284, 7.276, 15.516], [8.502, 2.33, 13.76], [8.254, 5.712, 6.065], [3.781, 0.618, 10.253], [6.946, 0.243, 7.002], [4.262, 0.432, 11.809], [9.61, 8.458, 23.214], [2.606, 1.96, 21.645], [7.855, 4.364, 23.64], [7.858, 0.55, 22.125], [9.604, 1.963, 21.642], [4.357, 0.55, 22.128], [4.163, 4.27, 17.519], [7.9, 0.8, 20.0], [2.606, 7.208, 21.628], [0.858, 9.602, 23.646], [6.231, 0.84, 18.017], [7.861, 9.607, 23.646], [9.608, 4.681, 21.826], [6.108, 8.459, 23.218], [6.106, 9.935, 21.836], [0.859, 5.796, 22.108], [4.382, 3.328, 19.319], [8.078, 9.712, 16.281], [4.354, 9.606, 23.651], [0.782, 0.79, 19.959], [9.613, 7.209, 21.626], [2.608, 3.214, 23.226], [6.107, 3.217, 23.222], [7.856, 1.921, 23.598], [2.616, 2.116, 19.498], [9.606, 3.215, 23.224], [9.609, 9.935, 21.83], [3.048, 7.624, 15.073], [4.471, -0.316, 18.142], [8.08, 4.707, 18.253], [4.359, 1.919, 23.602], [0.867, 3.314, 19.891], [5.953, 7.398, 19.492], [0.858, 0.549, 22.124], [9.63, 2.167, 19.567], [0.89, 5.999, 19.982], [0.858, 7.16, 23.584], [9.65, 7.395, 19.539], [0.858, 4.358, 23.642], [0.895, 4.672, 18.405], [2.306, 3.306, 17.817], [2.076, 8.471, 17.451], [6.108, 4.682, 21.82], [7.86, 7.166, 23.58], [6.103, 1.961, 21.641], [2.61, 4.679, 21.828], [2.642, 7.234, 19.431], [7.858, 5.799, 22.106], [2.622, 5.795, 17.959], [4.359, 4.363, 23.642], [7.775, 6.011, 19.799], [2.607, 8.457, 23.216], [4.342, 10.007, 16.216], [7.844, 9.936, 18.449], [0.853, 1.916, 23.599], [4.35, 6.161, 20.047], [0.724, 10.205, 16.154], [9.696, 3.508, 17.929], [6.11, 7.212, 21.628], [9.542, 8.665, 17.933], [7.899, 3.311, 19.767], [2.588, 0.549, 18.211], [1.532, 3.08, 13.454], [5.631, 6.204, 17.814], [4.361, 7.165, 23.58], [1.186, 9.151, 13.848], [6.144, 2.252, 19.469], [2.608, 9.933, 21.832], [9.969, 1.471, 14.231], [4.434, 0.903, 19.964], [4.358, 5.798, 22.107], [0.834, 9.991, 18.284], [6.429, 3.606, 17.668], [9.032, 9.453, 12.246], [7.858, 8.499, 19.843], [6.886, 9.928, 13.825], [10.433, 7.667, 13.058], [3.169, 0.762, 12.905], [1.668, 8.428, 15.598], [4.16, 8.584, 19.382], [5.262, 5.056, 15.636], [9.573, 0.781, 18.01], [6.879, 3.163, 13.386], [6.082, 3.158, 15.534], [9.331, 3.83, 13.523], [6.192, 8.829, 17.964], [9.771, 6.052, 18.004], [4.404, 2.747, 16.285], [7.891, 2.072, 15.302], [8.792, 7.634, 16.138], [0.438, 4.198, 12.772], [6.856, 7.893, 12.146], [9.392, 0.711, 15.957], [6.103, 9.524, 15.593], [1.317, 0.737, 13.461]]}, "run_times": ["melt and quench of 2 cells with the learned potential PET-MAD, 64 runs (167 atoms): 2,486 to 5,265 s each on 4 vCPUs (AMD EPYC, Intel Xeon).", "r²SCAN relaxation, 127 runs (167 atoms): 100 to 968 s each on 16 vCPUs (AMD EPYC, Intel Xeon).", "HSE06 single point, 4 runs (167 atoms): 435 to 449 s each on 16 vCPUs (AMD EPYC)."]}